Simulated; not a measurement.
{"formula": "AgSc(CO3)2", "space_group": "C2/c", "property": "band gap under pressure", "method": {"name": "r²SCAN, from cells of slightly less and more volume with the shape and atoms relaxed, at 0 K", "program": "dft", "known_error": "In our tests of r²SCAN on nine mostly stiff crystals without moments, the gap's dE/d ln V was on average 1.0 eV from the measured one and its dE/dP 7 meV per GPa, though a soft crystal's error per GPa can be many times that."}, "notes": ["The remaining notes are on the crystal's structure and ground state.", "r²SCAN puts Cu's and Ag's filled d levels too high, so such a compound's gap is typically 0.8 to 1.5 eV too narrow, and can close."], "caution": "Some of these results are doubtful; see the notes after them.", "values": {"gap_slope_with_pressure_meV_per_GPa": null, "gap_slope_with_log_volume_eV": null, "least_direct_gap_slope_with_log_volume_eV": null, "hydrostatic_bulk_modulus_GPa": 69.2}, "structure": {"cell": {"a": 9.02, "b": 8.055, "c": 6.825, "beta": 117.05}, "sites": [["Ag", "4e", 0, 0.0725, 0.25], ["Sc", "4e", 0, 0.5793, 0.25], ["C", "8f", 0.2346, 0.357, 0.2672], ["O", "8f", 0.0846, 0.3755, 0.1069], ["O", "8f", 0.1589, 0.2325, 0.7514], ["O", "8f", 0.2388, 0.0584, 0.5602]], "relaxed_in": "r²SCAN", "starting_structure": "a calculated one from the Alexandria database"}, "ground_state": {"method": "r²SCAN", "program": "dft", "energy_above_hull_meV_per_atom": 34, "band_gap_eV": 3.56, "magnetic_order": "none"}, "notes_on_the_results": {"notes": ["With 2% less and more volume (steps of 0.02 in ln V), and the shape and atoms relaxed, the pressure changes by +1.46 and −1.30 GPa, which is a bulk modulus of 69.2 GPa. Each 1% of volume changes a by −0.28%, b by 0.99% and c by 0.25%, and the angles too.", "The r²SCAN gap changes by +35 meV when squeezed and by −46 meV when stretched. Those make no single slope. The squeezed side alone gives a dE/d ln V of −1.77 eV and the stretched side −2.31, and neither counts as a result.", "The least direct gap changes by +18 meV when squeezed and by −44 meV when stretched. Those make no single slope. The squeezed side alone gives a dE/d ln V of −0.92 eV and the stretched side −2.20, and neither counts as a result.", "Its elastic constants didn't settle whether the structure is mechanically stable, and these results are for it with its symmetry kept.", "The remaining notes are on the crystal's structure and ground state.", "The crystal lies 34 meV per atom above another structure of this formula, one from our own calculations in space group R-3."]}, "run_times": {"this_property": ["r²SCAN relaxation in a fixed cell, 9 runs (20 atoms, 175 k-points): from 14 s (2 steps) to 27 s (6 steps) on 16 vCPUs (AMD EPYC), summing to 3.0 min.", "r²SCAN single point with band energies, 3 runs (20 atoms, 45 k-points): from 6 s to 8 s (both of those: bands at 62 k-points) on 16 vCPUs (AMD EPYC), summing to 22 s.", "Together these used 54 vCPU-minutes."]}}